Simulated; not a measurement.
{"material": "NiSb on Ge(111)", "family": "metallic compounds on silicon and germanium", "design": {"semiconductor": "Ge", "face": "(111)", "contact": "NiSb"}, "name": "NiSb on Ge(111)", "semiconductor": "Ge", "semiconductor_face": "(111)", "contact": "NiSb", "contact_structure": "NiAs type", "contact_space_group": "P6_3/mmc", "spin": "none, so any magnetic order is left out", "terminating_element": null, "segregated_element": null, "method": "Periodic cells of alternating semiconductor and contact, each with two interfaces and its own orientation of the contact, which takes the strain. The learned potential PET-MAD chose each cell's endings and arrangement. Our DFT code then relaxed all but the semiconductor's middle in r²SCAN (PAW, 480 eV). A barrier joins r²SCAN's Fermi level to the bulk's HSE06 band edges through the electrostatic potential in that middle, with spin–orbit coupling in the valence edge. It and the interface energy are means of the cell's two interfaces. The interface energy is against the bulk semiconductor and the strained contact, whose strain energy is the learned potential's, at the chemical potentials given, which are in the middle of any range that is left free, and against the pure element for any added atoms. That with no reservoir has each cell at the potentials that favour it least, of those that the two crystals allow. A relaxation has settled once its forces are under 0.12 eV/Å and the next step promises under 0.03 eV, or once they are under 0.35 eV/Å and two steps have gained under 0.03 eV.", "check_against_measurements": {"summary": "This method failed its comparison with measurements on such contacts. Against published barriers of 12 compound contacts on Si and Ge, half of them sputtered nitrides and most with one reading, it was 0.30 eV off (root mean square). The difference between two contacts was 0.36 eV off, which is worse than the 0.26 eV of predicting none, and had the right sign in only 7 of 18 pairs that differ by 0.2 eV or more. Three of the nitrides, including the worst miss, had an amorphous layer at the interface, which the calculation lacks, but it fails without them too. SiGe and interface energies are unchecked. So these values are this method's, and aren't known to be a real contact's.", "properties": {}}, "known_limit": "In the comparison with measurements, six of the seven contacts on Ge whose electron barriers were calculated under 0.35 eV measure 0.49 to 0.60 eV. So a low calculated electron barrier on Ge, or a high one for holes, is probably not a real contact's.", "notes": ["every interface is clean and at 0 K; the search lets the outer 3 to 4 Å of each crystal mix, which for a reactive metal can take up most or all of the contact, as that may be only 11 Å thick", "the search is short and can miss the lowest arrangement, and the barriers have no image lowering or band bending", "the k-mesh is shifted to leave out the zone's centre, so states at a band's very edge aren't sampled; a negative barrier means that the Fermi level lies in the band, and its size is rough", "VASP supplied the band edges' small steps from the k-mesh to the true extrema, and the spin–orbit shift"], "caution": "Some of these results are doubtful; see the notes after them.", "electron_barrier_eV": 0.63, "hole_barrier_eV": 0.03, "hse06_band_gap_eV": 0.65, "interface_energy_J_per_m2": 0.65, "interface_energy_with_no_reservoir_J_per_m2": 0.77, "values_are": "means over the cells", "cells_without_a_result": 0, "barrier_standard_error_eV": 0.16, "barrier_standard_error_is": "from the difference between a cell's two interfaces", "chemical_potentials_against_the_elements_eV": {"Ge": 0.0, "Ni": -0.25, "Sb": -0.25}, "cells": [{"contact_face": "(0001)", "contact_strains_percent": [2.1, 2.1], "area_angstrom2": 41.8, "formula": "Ge45Ni17Sb15", "electron_barrier_eV": 0.7, "hole_barrier_eV": -0.04, "interface_energy_J_per_m2": 0.49, "rough_electron_barriers_at_the_semiconductors_upper_and_lower_faces_from_the_field_in_its_middle_eV": [0.38, 1.01], "k_mesh": [4, 4, 1], "largest_force_eV_per_angstrom": 0.046, "relaxation_settled": true, "thickest_mixed_layer_angstrom": 0.2, "contact_atoms": 32, "contact_atoms_over_3.6_angstrom_from_the_semiconductors": 21, "structure_from_the_learned_potential": {"lattice_angstrom": [[0.0, 6.951, 0.0], [-6.02, -3.476, 0.0], [-1.42, 0.81, 37.964]], "species": ["Ni", "Ni", "Ni", "Sb", "Sb", "Sb", "Ni", "Ni", "Ni", "Ge", "Ge", "Ni", "Ni", "Ge", "Ge", "Ge", "Ge", "Ge", "Ge", "Ge", "Ge", "Ge", "Ge", "Ge", "Ge", "Ge", "Ge", "Ge", "Ge", "Ge", "Ge", "Ge", "Ge", "Ge", "Ge", "Ge", "Ge", "Ge", "Ge", "Ge", "Ge", "Ge", "Ge", "Ge", "Ge", "Ge", "Ge", "Ge", "Ge", "Ge", "Ge", "Ge", "Ge", "Ge", "Ge", "Ge", "Sb", "Sb", "Sb", "Ni", "Ni", "Ni", "Sb", "Sb", "Sb", "Ni", "Ni", "Ni", "Sb", "Sb", "Sb", "Ni", "Ni", "Ni", "Sb", "Sb", "Sb"], "cartesian_positions_angstrom": [[-2.632, 1.516, -14.708], [-4.632, -1.949, -14.707], [-0.595, 4.982, -14.706], [-0.622, 0.341, -13.495], [-2.607, 3.855, -13.496], [-4.59, 0.34, -13.381], [-2.662, 1.495, -12.105], [-4.626, -1.902, -12.103], [-0.463, 4.91, -12.108], [-4.605, 2.706, -11.169], [-0.629, 2.643, -11.168], [-0.633, 0.293, -10.969], [-2.573, 3.886, -10.97], [-2.862, -0.66, -10.894], [-2.027, 3.494, -8.689], [-0.025, 0.012, -8.688], [-3.955, -0.031, -8.652], [0.008, 4.632, -7.834], [-4.032, -2.324, -7.773], [-2.008, 1.182, -7.773], [-2.007, 1.158, -5.325], [-4.013, -2.317, -5.325], [0.0, 4.634, -5.325], [0.0, 2.317, -4.506], [-2.007, 5.793, -4.506], [-4.013, 2.317, -4.506], [0.0, 2.317, -2.048], [-2.007, -1.158, -2.048], [-4.013, 2.317, -2.048], [-4.013, 0.0, -1.229], [0.0, 6.951, -1.229], [-2.007, 3.476, -1.229], [-4.013, 0.0, 1.229], [0.0, 0.0, 1.229], [-2.007, 3.476, 1.229], [-2.007, 1.158, 2.048], [-4.013, 4.634, 2.048], [0.0, 4.634, 2.048], [-2.007, 1.158, 4.506], [-4.013, -2.317, 4.506], [0.0, 4.634, 4.506], [0.0, 2.317, 5.325], [-2.007, 5.793, 5.325], [-4.013, 2.317, 5.325], [-4.02, 2.318, 7.788], [-2.013, 5.794, 7.789], [-6.026, -1.158, 7.788], [-2.014, 3.476, 8.62], [-6.027, 3.476, 8.62], [-4.02, 0.0, 8.62], [-2.018, 3.476, 11.09], [-0.012, 6.95, 11.09], [-4.024, -0.001, 11.09], [-2.018, 1.158, 11.921], [-0.011, 4.633, 11.922], [-4.025, 4.633, 11.921], [-2.033, 1.168, 14.594], [-4.04, -2.308, 14.594], [-0.026, 4.643, 14.594], [-4.04, 2.326, 15.681], [-0.027, 2.326, 15.681], [-2.034, -1.149, 15.681], [-4.041, 0.009, 16.998], [-0.028, 0.009, 16.999], [-2.034, 3.484, 16.999], [-0.026, 2.325, 18.242], [-2.033, -1.152, 18.242], [-4.04, 2.323, 18.242], [-4.039, -2.308, 19.496], [-0.026, 4.643, 19.507], [-2.032, 1.168, 19.496], [-0.027, 2.317, 20.746], [-2.039, -1.145, 20.747], [-4.032, 2.332, 20.745], [-0.027, 0.004, 22.004], [-2.028, 3.488, 22.005], [-4.047, 0.014, 21.998]]}, "structure_relaxed_in_r2scan": {"lattice_angstrom": [[0.0, 6.951, 0.0], [-6.02, -3.476, 0.0], [-1.428, 0.814, 37.925]], "species": ["Ni", "Ni", "Ni", "Sb", "Sb", "Sb", "Ni", "Ni", "Ni", "Ge", "Ge", "Ni", "Ni", "Ge", "Ge", "Ge", "Ge", "Ge", "Ge", "Ge", "Ge", "Ge", "Ge", "Ge", "Ge", "Ge", "Ge", "Ge", "Ge", "Ge", "Ge", "Ge", "Ge", "Ge", "Ge", "Ge", "Ge", "Ge", "Ge", "Ge", "Ge", "Ge", "Ge", "Ge", "Ge", "Ge", "Ge", "Ge", "Ge", "Ge", "Ge", "Ge", "Ge", "Ge", "Ge", "Ge", "Sb", "Sb", "Sb", "Ni", "Ni", "Ni", "Sb", "Sb", "Sb", "Ni", "Ni", "Ni", "Sb", "Sb", "Sb", "Ni", "Ni", "Ni", "Sb", "Sb", "Sb"], "cartesian_positions_angstrom": [[-2.6, 1.511, -14.71], [-4.612, -1.975, -14.71], [-0.6, 4.984, -14.689], [-0.586, 0.324, -13.48], [-2.577, 3.826, -13.48], [-4.552, 0.314, -13.379], [-2.604, 1.466, -12.142], [-4.575, -1.949, -12.142], [-0.434, 4.888, -12.124], [-4.569, 2.659, -11.132], [-0.571, 2.632, -11.132], [-0.607, 0.288, -10.958], [-2.557, 3.862, -10.958], [-2.841, -0.674, -10.863], [-2.076, 3.522, -8.657], [-0.074, 0.039, -8.656], [-3.992, -0.012, -8.651], [-0.015, 4.643, -7.838], [-4.069, -2.31, -7.767], [-2.04, 1.205, -7.766], [-2.007, 1.158, -5.325], [-4.013, -2.317, -5.325], [0.0, 4.634, -5.325], [0.0, 2.317, -4.506], [-2.007, 5.793, -4.506], [-4.013, 2.317, -4.506], [0.0, 2.317, -2.048], [-2.007, -1.158, -2.048], [-4.013, 2.317, -2.048], [-4.013, 0.0, -1.229], [0.0, 6.951, -1.229], [-2.007, 3.476, -1.229], [-4.013, 0.0, 1.229], [0.0, 0.0, 1.229], [-2.007, 3.476, 1.229], [-2.007, 1.158, 2.048], [-4.013, 4.634, 2.048], [0.0, 4.634, 2.048], [-2.007, 1.158, 4.506], [-4.013, -2.317, 4.506], [0.0, 4.634, 4.506], [0.0, 2.317, 5.325], [-2.007, 5.793, 5.325], [-4.013, 2.317, 5.325], [-4.018, 2.317, 7.793], [-2.012, 5.793, 7.794], [-6.025, -1.158, 7.794], [-2.003, 3.47, 8.62], [-6.016, 3.471, 8.62], [-4.01, -0.004, 8.62], [-2.011, 3.472, 11.092], [-0.003, 6.949, 11.092], [-4.018, -0.002, 11.093], [-2.001, 1.149, 11.91], [0.005, 4.626, 11.91], [-4.007, 4.626, 11.91], [-2.011, 1.154, 14.573], [-4.018, -2.322, 14.573], [-0.009, 4.632, 14.575], [-4.025, 2.316, 15.649], [-0.011, 2.317, 15.649], [-2.017, -1.16, 15.651], [-4.047, 0.012, 16.962], [-0.032, 0.013, 16.969], [-2.04, 3.486, 16.969], [-0.037, 2.341, 18.2], [-2.045, -1.144, 18.198], [-4.059, 2.326, 18.2], [-4.058, -2.298, 19.462], [-0.048, 4.654, 19.476], [-2.052, 1.176, 19.462], [-0.043, 2.322, 20.708], [-2.057, -1.137, 20.713], [-4.045, 2.341, 20.708], [-0.031, 0.002, 21.974], [-2.03, 3.49, 21.974], [-4.051, 0.014, 21.956]]}}, {"contact_face": "(0001)", "contact_strains_percent": [2.1, 2.1], "area_angstrom2": 97.6, "formula": "Ge112Ni35Sb42", "electron_barrier_eV": 0.56, "hole_barrier_eV": 0.1, "interface_energy_J_per_m2": 0.8, "k_mesh": [4, 4, 1], "largest_force_eV_per_angstrom": 0.035, "relaxation_settled": true, "thickest_mixed_layer_angstrom": 0.0, "contact_atoms": 77, "contact_atoms_over_3.6_angstrom_from_the_semiconductors": 61, "structure_from_the_learned_potential": {"lattice_angstrom": [[-2.007, 10.427, 0.0], [-8.027, -6.951, 0.0], [2.561, 2.811, 41.461]], "species": ["Sb", "Sb", "Sb", "Sb", "Sb", "Sb", "Sb", "Ni", "Ni", "Ni", "Ni", "Ni", "Ni", "Sb", "Sb", "Sb", "Sb", "Sb", "Sb", "Sb", "Ni", "Ge", "Ge", "Ge", "Ge", "Ge", "Ge", "Ge", "Ge", "Ge", "Ge", "Ge", "Ge", "Ge", "Ge", "Ge", "Ge", "Ge", "Ge", "Ge", "Ge", "Ge", "Ge", "Ge", "Ge", "Ge", "Ge", "Ge", "Ge", "Ge", "Ge", "Ge", "Ge", "Ge", "Ge", "Ge", "Ge", "Ge", "Ge", "Ge", "Ge", "Ge", "Ge", "Ge", "Ge", "Ge", "Ge", "Ge", "Ge", "Ge", "Ge", "Ge", "Ge", "Ge", "Ge", "Ge", "Ge", "Ge", "Ge", "Ge", "Ge", "Ge", "Ge", "Ge", "Ge", "Ge", "Ge", "Ge", "Ge", "Ge", "Ge", "Ge", "Ge", "Ge", "Ge", "Ge", "Ge", "Ge", "Ge", "Ge", "Ge", "Ge", "Ge", "Ge", "Ge", "Ge", "Ge", "Ge", "Ge", "Ge", "Ge", "Ge", "Ge", "Ge", "Ge", "Ge", "Ge", "Ge", "Ge", "Ge", "Ge", "Ge", "Ge", "Ge", "Ge", "Ge", "Ge", "Ge", "Ge", "Ge", "Ge", "Ge", "Ge", "Ni", "Sb", "Sb", "Sb", "Sb", "Sb", "Sb", "Sb", "Ni", "Ni", "Ni", "Ni", "Ni", "Ni", "Sb", "Sb", "Sb", "Sb", "Sb", "Sb", "Sb", "Ni", "Ni", "Ni", "Ni", "Ni", "Ni", "Ni", "Sb", "Sb", "Sb", "Sb", "Sb", "Sb", "Sb", "Ni", "Ni", "Ni", "Ni", "Ni", "Ni", "Ni", "Sb", "Sb", "Sb", "Sb", "Sb", "Sb", "Sb", "Ni", "Ni", "Ni", "Ni", "Ni", "Ni", "Ni"], "cartesian_positions_angstrom": [[-3.708, 5.506, -16.965], [-4.901, -2.486, -16.963], [-7.418, 3.955, -16.957], [-8.02, 0.008, -16.965], [-8.59, -4.007, -16.961], [-4.259, 1.521, -16.963], [-1.179, -0.967, -16.963], [-7.712, -6.169, -15.753], [-3.488, -0.647, -15.756], [-2.826, 3.361, -15.753], [-7.217, -2.187, -15.683], [-6.519, 1.798, -15.68], [-2.297, 7.361, -15.685], [-2.002, 1.165, -14.6], [-8.764, 2.18, -14.565], [-1.505, 5.231, -14.564], [-5.766, -0.438, -14.563], [-6.558, -4.353, -14.417], [-4.974, 3.452, -14.413], [-4.503, 7.869, -14.419], [-6.014, 5.795, -14.251], [-7.946, -4.605, -12.022], [-2.011, -1.234, -12.022], [-4.066, 2.368, -12.02], [-6.009, 5.792, -11.963], [-8.085, 2.321, -11.929], [-1.968, 5.734, -11.929], [-5.974, -1.103, -11.928], [-3.968, 0.029, -11.144], [-0.034, 0.018, -11.146], [-1.992, 3.431, -11.142], [-8.018, -0.0, -11.107], [-5.988, -3.441, -11.054], [-6.054, 3.478, -11.052], [-3.985, 6.916, -11.052], [-3.992, 0.014, -8.653], [-0.014, 0.007, -8.655], [-1.996, 3.454, -8.653], [-8.021, 0.0, -8.629], [-5.999, -3.444, -8.597], [-6.049, 3.472, -8.595], [-3.987, 6.921, -8.596], [-8.03, -2.316, -7.79], [-6.011, 1.149, -7.79], [-3.98, -2.304, -7.788], [-8.047, 4.65, -7.788], [-1.995, 8.118, -7.791], [-4.009, 4.603, -7.788], [-2.001, 1.158, -7.785], [-8.027, -2.317, -5.325], [-2.007, 8.11, -5.325], [-6.02, 1.158, -5.325], [-8.027, 4.634, -5.325], [-2.007, 1.158, -5.325], [-4.013, 4.634, -5.325], [-4.013, -2.317, -5.325], [-6.02, -1.158, -4.506], [-8.027, 2.317, -4.506], [-4.013, 2.317, -4.506], [-6.02, 5.793, -4.506], [-8.027, -4.634, -4.506], [-2.007, 5.793, -4.506], [-2.007, -1.158, -4.506], [-6.02, -1.158, -2.048], [-8.027, 2.317, -2.048], [-4.013, 2.317, -2.048], [-6.02, 5.793, -2.048], [-8.027, -4.634, -2.048], [-2.007, 5.793, -2.048], [-2.007, -1.158, -2.048], [-4.013, 0.0, -1.229], [-6.02, 3.476, -1.229], [-2.007, 3.476, -1.229], [-4.013, 6.951, -1.229], [-6.02, -3.476, -1.229], [-8.027, 0.0, -1.229], [-2.007, 10.427, -1.229], [-4.013, 0.0, 1.229], [-6.02, 3.476, 1.229], [-2.007, 3.476, 1.229], [-4.013, 6.951, 1.229], [-6.02, -3.476, 1.229], [-8.027, 0.0, 1.229], [0.0, 0.0, 1.229], [-2.007, 1.158, 2.048], [-4.013, 4.634, 2.048], [-8.027, -2.317, 2.048], [-2.007, 8.11, 2.048], [-4.013, -2.317, 2.048], [-6.02, 1.158, 2.048], [-8.027, 4.634, 2.048], [-2.007, 1.158, 4.506], [-4.013, 4.634, 4.506], [-8.027, -2.317, 4.506], [-2.007, 8.11, 4.506], [-4.013, -2.317, 4.506], [-6.02, 1.158, 4.506], [-8.027, 4.634, 4.506], [-8.027, -4.634, 5.325], [-2.007, 5.793, 5.325], [-6.02, -1.158, 5.325], [-8.027, 2.317, 5.325], [-2.007, -1.158, 5.325], [-4.013, 2.317, 5.325], [-6.02, 5.793, 5.325], [-6.024, -1.16, 7.785], [-4.046, 2.303, 7.788], [-1.986, 5.776, 7.788], [-8.038, 2.309, 7.79], [-6.022, 5.824, 7.788], [-8.022, -4.636, 7.79], [-2.014, -1.15, 7.79], [-2.028, 3.443, 8.595], [-6.046, 3.504, 8.595], [-3.982, 6.954, 8.598], [-10.038, 3.475, 8.629], [-4.034, -0.015, 8.652], [-6.029, -3.457, 8.654], [-8.011, -0.007, 8.654], [-2.041, 3.439, 11.05], [-6.049, 3.512, 11.051], [-3.982, 6.949, 11.054], [-2.017, 10.426, 11.105], [-4.059, -0.026, 11.141], [-7.995, -0.018, 11.143], [-6.035, -3.43, 11.144], [-8.068, 4.693, 11.928], [-1.95, 8.105, 11.927], [-2.054, 1.102, 11.928], [-4.025, 4.632, 11.962], [-6.019, 1.236, 12.019], [-8.113, -2.348, 12.018], [-3.963, -2.364, 12.022], [-4.027, 4.632, 14.252], [-1.476, 4.364, 14.413], [-5.542, 2.566, 14.419], [-5.06, 6.977, 14.418], [-2.266, 0.446, 14.565], [-6.53, -5.217, 14.564], [-9.305, 1.304, 14.564], [-6.032, -1.155, 14.601], [-0.817, 2.2, 15.684], [-7.746, 3.076, 15.686], [-3.52, 8.636, 15.684], [-4.547, 0.658, 15.754], [-8.348, -0.774, 15.753], [-5.206, -3.351, 15.753], [-7.469, -2.933, 16.958], [-6.855, 0.978, 16.963], [-3.775, -1.51, 16.961], [-0.014, 0.004, 16.963], [-6.329, 4.932, 16.957], [-2.619, 6.482, 16.959], [-3.132, 2.498, 16.96], [-4.028, 4.638, 18.129], [-8.329, -0.819, 18.259], [-3.453, 8.623, 18.232], [-4.588, 0.666, 18.264], [-7.762, 3.135, 18.235], [-0.858, 2.147, 18.23], [-5.178, -3.316, 18.259], [-5.446, 2.831, 19.468], [-1.753, 4.312, 19.466], [-4.877, 6.776, 19.466], [-6.029, -1.153, 19.51], [-9.203, 1.32, 19.465], [-2.305, 0.346, 19.466], [-6.591, -5.138, 19.466], [-4.024, 4.642, 20.72], [-8.334, -0.816, 20.73], [-3.451, 8.604, 20.74], [-4.588, 0.667, 20.745], [-7.75, 3.148, 20.73], [-0.879, 2.153, 20.715], [-5.161, -3.315, 20.73], [-6.301, 4.977, 21.994], [-2.602, 6.471, 21.993], [-3.717, -1.493, 21.993], [-6.906, 1.007, 21.993], [-0.024, -0.01, 21.991], [-3.166, 2.475, 21.994], [-7.469, -2.978, 21.949], [-4.023, 4.622, 23.231], [-8.319, -0.818, 23.202], [-3.447, 8.608, 23.334], [-4.612, 0.669, 23.232], [-7.739, 3.158, 23.226], [-0.883, 2.152, 23.197], [-5.167, -3.315, 23.203]]}, "structure_relaxed_in_r2scan": {"lattice_angstrom": [[-2.007, 10.427, 0.0], [-8.027, -6.951, 0.0], [2.56, 2.82, 41.454]], "species": ["Sb", "Sb", "Sb", "Sb", "Sb", "Sb", "Sb", "Ni", "Ni", "Ni", "Ni", "Ni", "Ni", "Sb", "Sb", "Sb", "Sb", "Sb", "Sb", "Sb", "Ni", "Ge", "Ge", "Ge", "Ge", "Ge", "Ge", "Ge", "Ge", "Ge", "Ge", "Ge", "Ge", "Ge", "Ge", "Ge", "Ge", "Ge", "Ge", "Ge", "Ge", "Ge", "Ge", "Ge", "Ge", "Ge", "Ge", "Ge", "Ge", "Ge", "Ge", "Ge", "Ge", "Ge", "Ge", "Ge", "Ge", "Ge", "Ge", "Ge", "Ge", "Ge", "Ge", "Ge", "Ge", "Ge", "Ge", "Ge", "Ge", "Ge", "Ge", "Ge", "Ge", "Ge", "Ge", "Ge", "Ge", "Ge", "Ge", "Ge", "Ge", "Ge", "Ge", "Ge", "Ge", "Ge", "Ge", "Ge", "Ge", "Ge", "Ge", "Ge", "Ge", "Ge", "Ge", "Ge", "Ge", "Ge", "Ge", "Ge", "Ge", "Ge", "Ge", "Ge", "Ge", "Ge", "Ge", "Ge", "Ge", "Ge", "Ge", "Ge", "Ge", "Ge", "Ge", "Ge", "Ge", "Ge", "Ge", "Ge", "Ge", "Ge", "Ge", "Ge", "Ge", "Ge", "Ge", "Ge", "Ge", "Ge", "Ge", "Ge", "Ge", "Ni", "Sb", "Sb", "Sb", "Sb", "Sb", "Sb", "Sb", "Ni", "Ni", "Ni", "Ni", "Ni", "Ni", "Sb", "Sb", "Sb", "Sb", "Sb", "Sb", "Sb", "Ni", "Ni", "Ni", "Ni", "Ni", "Ni", "Ni", "Sb", "Sb", "Sb", "Sb", "Sb", "Sb", "Sb", "Ni", "Ni", "Ni", "Ni", "Ni", "Ni", "Ni", "Sb", "Sb", "Sb", "Sb", "Sb", "Sb", "Sb", "Ni", "Ni", "Ni", "Ni", "Ni", "Ni", "Ni"], "cartesian_positions_angstrom": [[-3.68, 5.502, -16.961], [-4.897, -2.469, -16.932], [-7.416, 3.944, -16.917], [-8.011, 0.012, -16.924], [-8.58, -4.009, -16.953], [-4.25, 1.522, -16.936], [-1.178, -0.967, -16.956], [-7.723, -6.175, -15.737], [-3.482, -0.633, -15.735], [-2.812, 3.366, -15.738], [-7.224, -2.191, -15.646], [-6.504, 1.816, -15.638], [-2.297, 7.372, -15.65], [-1.998, 1.176, -14.554], [-8.777, 2.182, -14.526], [-1.503, 5.22, -14.528], [-5.763, -0.421, -14.53], [-6.592, -4.369, -14.368], [-4.938, 3.458, -14.367], [-4.501, 7.895, -14.375], [-6.034, 5.806, -14.246], [-7.95, -4.607, -11.974], [-2.022, -1.25, -11.972], [-4.077, 2.369, -11.976], [-6.025, 5.793, -11.946], [-8.097, 2.314, -11.897], [-1.973, 5.732, -11.899], [-5.99, -1.105, -11.907], [-3.982, 0.02, -11.129], [-0.038, 0.008, -11.124], [-1.996, 3.433, -11.123], [-8.024, -0.006, -11.093], [-5.986, -3.448, -11.033], [-6.064, 3.486, -11.039], [-4.002, 6.896, -11.034], [-3.993, 0.017, -8.642], [-0.024, 0.007, -8.638], [-2.002, 3.45, -8.638], [-8.027, -0.001, -8.618], [-6.001, -3.44, -8.58], [-6.06, 3.474, -8.584], [-3.994, 6.917, -8.581], [-8.034, -2.318, -7.793], [-6.014, 1.147, -7.795], [-3.984, -2.304, -7.789], [-8.051, 4.65, -7.79], [-1.998, 8.114, -7.794], [-4.014, 4.601, -7.789], [-2.004, 1.156, -7.781], [-8.027, -2.317, -5.325], [-2.007, 8.11, -5.325], [-6.02, 1.158, -5.325], [-8.027, 4.634, -5.325], [-2.007, 1.158, -5.325], [-4.013, 4.634, -5.325], [-4.013, -2.317, -5.325], [-6.02, -1.158, -4.506], [-8.027, 2.317, -4.506], [-4.013, 2.317, -4.506], [-6.02, 5.793, -4.506], [-8.027, -4.634, -4.506], [-2.007, 5.793, -4.506], [-2.007, -1.158, -4.506], [-6.02, -1.158, -2.048], [-8.027, 2.317, -2.048], [-4.013, 2.317, -2.048], [-6.02, 5.793, -2.048], [-8.027, -4.634, -2.048], [-2.007, 5.793, -2.048], [-2.007, -1.158, -2.048], [-4.013, 0.0, -1.229], [-6.02, 3.476, -1.229], [-2.007, 3.476, -1.229], [-4.013, 6.951, -1.229], [-6.02, -3.476, -1.229], [-8.027, 0.0, -1.229], [-2.007, 10.427, -1.229], [-4.013, 0.0, 1.229], [-6.02, 3.476, 1.229], [-2.007, 3.476, 1.229], [-4.013, 6.951, 1.229], [-6.02, -3.476, 1.229], [-8.027, 0.0, 1.229], [0.0, 0.0, 1.229], [-2.007, 1.158, 2.048], [-4.013, 4.634, 2.048], [-8.027, -2.317, 2.048], [-2.007, 8.11, 2.048], [-4.013, -2.317, 2.048], [-6.02, 1.158, 2.048], [-8.027, 4.634, 2.048], [-2.007, 1.158, 4.506], [-4.013, 4.634, 4.506], [-8.027, -2.317, 4.506], [-2.007, 8.11, 4.506], [-4.013, -2.317, 4.506], [-6.02, 1.158, 4.506], [-8.027, 4.634, 4.506], [-8.027, -4.634, 5.325], [-2.007, 5.793, 5.325], [-6.02, -1.158, 5.325], [-8.027, 2.317, 5.325], [-2.007, -1.158, 5.325], [-4.013, 2.317, 5.325], [-6.02, 5.793, 5.325], [-6.023, -1.156, 7.781], [-4.044, 2.305, 7.789], [-1.983, 5.777, 7.79], [-8.036, 2.313, 7.794], [-6.02, 5.826, 7.79], [-8.021, -4.633, 7.793], [-2.013, -1.146, 7.795], [-2.027, 3.441, 8.581], [-6.041, 3.51, 8.581], [-3.974, 6.953, 8.584], [-10.034, 3.477, 8.619], [-4.034, -0.016, 8.642], [-6.026, -3.45, 8.638], [-8.003, -0.007, 8.638], [-2.044, 3.449, 11.034], [-6.033, 3.532, 11.034], [-3.972, 6.942, 11.039], [-2.012, 10.433, 11.093], [-4.047, -0.019, 11.129], [-7.99, -0.007, 11.123], [-6.033, -3.431, 11.123], [-8.064, 4.697, 11.9], [-1.939, 8.114, 11.897], [-2.039, 1.106, 11.907], [-4.011, 4.634, 11.946], [-6.007, 1.252, 11.972], [-8.106, -2.342, 11.974], [-3.952, -2.368, 11.977], [-4.003, 4.623, 14.246], [-1.439, 4.373, 14.368], [-5.538, 2.536, 14.375], [-5.1, 6.973, 14.368], [-2.268, 0.425, 14.532], [-6.529, -5.215, 14.529], [-9.288, 1.298, 14.527], [-6.034, -1.171, 14.556], [-0.808, 2.196, 15.647], [-7.742, 3.06, 15.651], [-3.534, 8.616, 15.639], [-4.55, 0.638, 15.736], [-8.335, -0.772, 15.738], [-5.22, -3.361, 15.739], [-7.478, -2.938, 16.954], [-6.855, 0.971, 16.958], [-3.782, -1.518, 16.937], [-0.02, -0.008, 16.925], [-6.359, 4.929, 16.962], [-2.623, 6.487, 16.918], [-3.135, 2.473, 16.933], [-4.016, 4.631, 18.092], [-8.33, -0.81, 18.246], [-3.435, 8.63, 18.203], [-4.574, 0.661, 18.246], [-7.771, 3.123, 18.215], [-0.844, 2.139, 18.206], [-5.163, -3.318, 18.247], [-5.424, 2.829, 19.464], [-1.732, 4.319, 19.469], [-4.859, 6.783, 19.459], [-6.007, -1.148, 19.493], [-9.19, 1.325, 19.475], [-2.275, 0.347, 19.463], [-6.577, -5.141, 19.463], [-4.024, 4.655, 20.718], [-8.321, -0.812, 20.729], [-3.454, 8.595, 20.739], [-4.58, 0.659, 20.741], [-7.752, 3.149, 20.728], [-0.891, 2.163, 20.714], [-5.177, -3.316, 20.727], [-6.314, 4.973, 21.982], [-2.619, 6.467, 21.997], [-3.739, -1.496, 21.987], [-6.921, 1.013, 21.993], [-0.047, -0.006, 21.992], [-3.196, 2.476, 21.993], [-7.491, -2.98, 21.963], [-4.042, 4.621, 23.253], [-8.336, -0.81, 23.209], [-3.462, 8.619, 23.364], [-4.628, 0.684, 23.25], [-7.733, 3.175, 23.241], [-0.898, 2.162, 23.21], [-5.168, -3.318, 23.21]]}}], "notes_on_the_results": {"notes": ["at hole barriers under 0.02 eV the Fermi level is inside r²SCAN's own valence band, whose holes may hold the barrier up", "the search could add or remove atoms at the chemical potentials given, as if from a reservoir, and the interface energy includes what that gained; had the two crystals been their only source, with pure elements left over, the same cells would give 0.77 J/m², or less if those elements reacted in turn"]}, "run_times": ["structure search with the learned potential PET-MAD, 2 runs (77 to 189 atoms): 487 to 940 s each on 16 vCPUs (AMD EPYC).", "r²SCAN relaxation in our DFT code (77 atoms): 54 s on 16 vCPUs (AMD EPYC).", "r²SCAN single point in our DFT code (77 atoms): 189 s on 16 vCPUs (AMD EPYC).", "r²SCAN relaxation in our DFT code (189 atoms): 178 s on 60 vCPUs (Intel Xeon).", "r²SCAN single point in our DFT code (189 atoms): 313 s on 60 vCPUs (Intel Xeon)."]}